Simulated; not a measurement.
{"formula": "La2Rh2In", "space_group": "P4/mbm", "property": "shifts of the vibrations at Γ with pressure", "method": {"name": "harmonic modes at Γ, from force constants by perturbation theory in r²SCAN, in cells with 2% less and more volume, with the shape and atoms relaxed", "program": "The DFT code, with our own scripts for the modes and their slopes", "known_error": "In our only test on a metal, Sb, the slope was nearly twice the measured one, while in 14 insulators without moments, half of 62 measured slopes, all under 10 cm⁻¹ per GPa, were met within 0.4."}, "notes": ["A Grüneisen parameter is −d ln ν/d ln V, and a slope is that times the frequency over the bulk modulus, both at zero pressure and 0 K.", "Under 50 cm⁻¹ neither a Grüneisen parameter nor a slope counts as a value, since a small error in the forces can change them much.", "In our tests, two codes' Grüneisen parameters differed by up to 0.15 for lines above 170 cm⁻¹, and mostly by up to 0.4 for those from 90 to 150, and none under 90 was compared. For a line near 90 cm⁻¹ that pressure softens fast, they were −5.9 and −4.4.", "In our tests on 20 non-magnetic metals in r²SCAN, 1.5 times the k-points along each axis changed the highest line's Grüneisen parameter by 3% or less in 18, and by 10 and 14% in the other two.", "The k-points can move a metal's low modes far: in our tests a denser mesh raised one by half in one metal, and made a large imaginary one real in another."], "caution": "Some of these results are doubtful; see the notes after them.", "values": {"highest_mode_slope_cm-1_per_GPa": 2.2, "highest_mode_gruneisen_parameter": 1.3, "least_gruneisen_parameter_of_modes_from_50_cm-1": 1.0, "modes": [{"frequency_cm-1": 49, "symmetry": "B1u", "allowed_in": "neither Raman nor infrared", "gruneisen_parameter": null, "slope_cm-1_per_GPa": null, "kinetic_energy_and_motion": "Rh 92%"}, {"frequency_cm-1": 49, "symmetry": "B1g", "allowed_in": "Raman", "gruneisen_parameter": null, "slope_cm-1_per_GPa": null, "kinetic_energy_and_motion": "Rh 99%"}, {"frequency_cm-1": 53, "symmetry": "A2g", "allowed_in": "neither Raman nor infrared", "gruneisen_parameter": 2.7, "slope_cm-1_per_GPa": 1.7, "kinetic_energy_and_motion": "Rh 71%, La 29%"}, {"frequency_cm-1": 59, "symmetry": "Eg", "allowed_in": "Raman", "gruneisen_parameter": 1.6, "slope_cm-1_per_GPa": 1.1, "kinetic_energy_and_motion": "Rh 87%"}, {"frequency_cm-1": 61, "symmetry": "Eu", "allowed_in": "infrared", "gruneisen_parameter": 3.3, "slope_cm-1_per_GPa": 2.4, "kinetic_energy_and_motion": "Rh 70%, In 17%"}, {"frequency_cm-1": 61, "symmetry": "A1g", "allowed_in": "Raman", "gruneisen_parameter": 2.9, "slope_cm-1_per_GPa": 2.1, "kinetic_energy_and_motion": "La 50%, Rh 50%"}, {"frequency_cm-1": 70, "symmetry": "Eu", "allowed_in": "infrared", "gruneisen_parameter": 2.3, "slope_cm-1_per_GPa": 1.9, "kinetic_energy_and_motion": "Rh 48%, In 32%, La 20%"}, {"frequency_cm-1": 78, "symmetry": "A2u", "allowed_in": "infrared", "gruneisen_parameter": 3.5, "slope_cm-1_per_GPa": 3.2, "kinetic_energy_and_motion": "Rh 65%, La 22%"}, {"frequency_cm-1": 81, "symmetry": "B1g", "allowed_in": "Raman", "gruneisen_parameter": 1.5, "slope_cm-1_per_GPa": 1.4, "kinetic_energy_and_motion": "La 99%"}, {"frequency_cm-1": 84, "symmetry": "Eg", "allowed_in": "Raman", "gruneisen_parameter": 2.8, "slope_cm-1_per_GPa": 2.7, "kinetic_energy_and_motion": "La 87%"}, {"frequency_cm-1": 85, "symmetry": "B1u", "allowed_in": "neither Raman nor infrared", "gruneisen_parameter": 2.5, "slope_cm-1_per_GPa": 2.5, "kinetic_energy_and_motion": "La 92%"}, {"frequency_cm-1": 90, "symmetry": "Eu", "allowed_in": "infrared", "gruneisen_parameter": 2.8, "slope_cm-1_per_GPa": 2.9, "kinetic_energy_and_motion": "La 43%, Rh 37%, In 20%"}, {"frequency_cm-1": 91, "symmetry": "A2g", "allowed_in": "neither Raman nor infrared", "gruneisen_parameter": 2.8, "slope_cm-1_per_GPa": 3.0, "kinetic_energy_and_motion": "La 71%, Rh 29%"}, {"frequency_cm-1": 92, "symmetry": "B2g", "allowed_in": "Raman", "gruneisen_parameter": 3.4, "slope_cm-1_per_GPa": 3.7, "kinetic_energy_and_motion": "Rh 99%"}, {"frequency_cm-1": 94, "symmetry": "A1u", "allowed_in": "neither Raman nor infrared", "gruneisen_parameter": 1.0, "slope_cm-1_per_GPa": 1.1, "kinetic_energy_and_motion": "In 100%"}, {"frequency_cm-1": 107, "symmetry": "A2u", "allowed_in": "infrared", "gruneisen_parameter": 1.8, "slope_cm-1_per_GPa": 2.2, "kinetic_energy_and_motion": "In 68%, La 32%"}, {"frequency_cm-1": 113, "symmetry": "Eu", "allowed_in": "infrared", "gruneisen_parameter": 2.6, "slope_cm-1_per_GPa": 3.4, "kinetic_energy_and_motion": "In 71%, La 20%"}, {"frequency_cm-1": 118, "symmetry": "A1g", "allowed_in": "Raman", "gruneisen_parameter": 3.3, "slope_cm-1_per_GPa": 4.5, "kinetic_energy_and_motion": "Rh 50%, La 50%"}, {"frequency_cm-1": 144, "symmetry": "Eu", "allowed_in": "infrared", "gruneisen_parameter": 1.7, "slope_cm-1_per_GPa": 2.9, "kinetic_energy_and_motion": "La 58%, In 42%"}, {"frequency_cm-1": 146, "symmetry": "B2g", "allowed_in": "Raman", "gruneisen_parameter": 1.3, "slope_cm-1_per_GPa": 2.2, "kinetic_energy_and_motion": "La 99%"}], "bulk_modulus_GPa": 85, "percent_change_of_axes_for_1_percent_of_volume": {"a": 0.35, "c": 0.3}}, "structure": {"cell": {"a": 7.676, "c": 3.969}, "sites": [["La", "4g", 0.1703, 0.6703, 0], ["Rh", "4h", 0.3639, 0.8639, 0.5], ["In", "2b", 0, 0, 0.5]], "relaxed_in": "r²SCAN", "starting_structure": "a calculated one from the Materials Project"}, "ground_state": {"method": "r²SCAN", "program": "dft", "energy_above_hull_meV_per_atom": 37, "magnetic_order": "none"}, "notes_on_the_results": {"notes": ["If it's really a metal, free electrons largely hide the infrared lines.", "A separate calculation of its harmonic spectrum, by frozen waves, found no imaginary mode at its own wavevectors."]}, "run_times": {"this_property": ["r²SCAN relaxation in a fixed cell, 7 runs (10 atoms, 400 k-points): from 10 s (1 step) to 16 s (3 steps) on 16 vCPUs (AMD EPYC), summing to 95 s.", "r²SCAN DFPT Γ-point phonons with their ground state, 3 runs (10 atoms, 400 k-points): 11 min each on 16 vCPUs (AMD EPYC), summing to 34 min.", "Together these used 9.4 vCPU-hours."]}}